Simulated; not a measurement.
{"formula": "Rb5CoO2Se", "space_group": "P4/mmm", "property": "electric field gradients and quadrupole couplings", "method": {"name": "r²SCAN+rVV10", "program": "dft", "known_error": "In our tests on 74 crystals, none a known magnet or with a U, 83 quadrupole couplings lay typically 10% from the measured ones, but small ones can be far off, and in four salts with nearly degenerate d orbitals Fe's Mössbauer splittings were mostly 1.6 to 3 times too large."}, "notes": ["The gradients are for atoms at rest. Vzz is the tensor's principal value of largest size. A coupling is the size of eQVzz/h, for the isotope's tabulated quadrupole moment Q (Stone, IAEA, INDC(NDS)-0833, 2021). A site's number counts its element's sites in the structure's order.", "The gradients are those of the magnetic state, whose order, uneven filling of the orbitals or slight distortion can give a site a gradient or an asymmetry that the structure's symmetry forbids. Where it makes a site's atoms differ, the largest is given. An NQR line leaves out the hyperfine field of that order, which would split it.", "The remaining notes are on the crystal's structure and ground state.", "Without a U, the gap in r²SCAN+rVV10 of a compound with moments on an open d shell can be several times too narrow.", "r²SCAN+rVV10 can choose the wrong magnetic order, or give one to a crystal that really has none."], "structure": {"cell": {"a": 5.531, "c": 8.994}, "sites": [["Rb", "1a", 0, 0, 0], ["Rb", "4i", 0, 0.5, 0.2645], ["Co", "1b", 0, 0, 0.5], ["O", "2g", 0, 0, 0.3072], ["Se", "1c", 0.5, 0.5, 0]], "relaxed_in": "r²SCAN+rVV10", "starting_structure": "a calculated one from the Alexandria database"}, "values": {"sites": {"Rb1": {"Vzz_1e21_V_per_m2": -10.7, "asymmetry": 0.0, "isotope": "87Rb", "quadrupole_coupling_size_MHz": 34.4, "highest_NQR_line_MHz": 17.2}, "Rb2": {"Vzz_1e21_V_per_m2": -10.2, "asymmetry": 0.1, "isotope": "87Rb", "quadrupole_coupling_size_MHz": 33.0, "highest_NQR_line_MHz": 16.5}, "Co": {"Vzz_1e21_V_per_m2": 3.88, "asymmetry": 0.0, "Vzz_axis": "along c (towards a neighbouring O)", "isotope": "59Co", "quadrupole_coupling_size_MHz": 39.4, "highest_NQR_line_MHz": 8.44}, "O": {"Vzz_1e21_V_per_m2": 0.83, "asymmetry": 0.0, "isotope": "17O", "quadrupole_coupling_size_MHz": 0.515, "highest_NQR_line_MHz": 0.155}, "Se": {"Vzz_1e21_V_per_m2": -1.28, "asymmetry": 0.0}}}, "ground_state": {"method": "r²SCAN+rVV10", "program": "dft", "energy_above_hull_meV_per_atom": 0, "magnetic_order": "antiferromagnetic"}, "notes_on_the_results": {"notes": ["By Löwdin's projections, Co's d orbitals hold 7.62 electrons, and dxy + dx²−y² − (dxz + dyz)/2 − dz² is +1.26, with z along the axis of Vzz. These counts move charge from anions to cations, so they compare only between sites with like neighbours, and to about 0.03 electron. A positive imbalance makes Vzz more positive, but uneven p orbitals, which aren't counted, often outweigh it."]}, "run_times": {"this_property": ["r²SCAN+rVV10 single point with electric field gradients (18 atoms, 75 k-points, spin-polarised): 23 s on 16 vCPUs (Intel Xeon).", "r²SCAN+rVV10 single point (18 atoms, 75 k-points, spin-polarised): 23 s on 16 vCPUs (Intel Xeon).", "Together these used 12 vCPU-minutes."]}}